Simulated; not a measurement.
{"formula": "Ag2BiGaS4", "space_group": "Pmn2_1", "property": "spin–orbit splittings at the band edges", "method": {"name": "r²SCAN with spin–orbit coupling", "program": "dft", "known_error": "In our tests on 11 semiconductors with no atom heavier than tellurium, r²SCAN's split-off energies were typically 5% under the measured ones (in Carrier and Wei, arXiv:cond-mat/0403409), while its gaps are usually too narrow, and its spin splittings have had only one test against measurement (Sakano et al., arXiv:1205.3005)."}, "notes": ["The bands, and so the gap, were made self-consistent with spin–orbit coupling, with no atom moved.", "Coordinates of k are in the reciprocal axes of the conventional cell.", "The remaining notes are on the crystal's structure and ground state.", "r²SCAN puts Cu's and Ag's filled d levels too high, so such a compound's gap is typically 0.6 to 1.1 eV too narrow, and can close.", "With spin–orbit coupling a gap in r²SCAN is usually too narrow, so it needn't be nearer the real one than the gap without."], "values": {"r²SCAN_gap_without_the_coupling_eV": 1.38, "r²SCAN_gap_with_the_coupling_eV": 1.16, "valence_top_at": "zone-boundary point k = (0, 0.5, 0)", "conduction_bottom_at": "near k = (0, 0.44, 0.4)", "valence_spin_splitting_meV": 0, "valence_spin_splitting_coefficient_α_eV_Å": 0.05, "conduction_spin_splitting_meV": 58}, "structure": {"cell": {"a": 8.981, "b": 6.713, "c": 6.372}, "sites": [["Ag", "4b", 0.2525, 0.1904, 0], ["Bi", "2a", 0, 0.2894, 0.478], ["Ga", "2a", 0, 0.6644, 0.9985], ["S", "2a", 0, 0.3396, 0.8871], ["S", "2a", 0, 0.6616, 0.3638], ["S", "4b", 0.2084, 0.8213, 0.8944]], "relaxed_in": "r²SCAN", "starting_structure": "a calculated one from the Alexandria database"}, "ground_state": {"method": "r²SCAN", "program": "dft", "energy_above_hull_meV_per_atom": 54, "magnetic_order": "none"}, "notes_on_the_results": {"notes": ["Without the coupling, neither edge is a threefold level that lies clear of the other bands, so no split-off energy is given.", "Spins at the valence edge: the band's two branches lie within 1 meV of each other. Near the zone-boundary point k = (0, 0.5, 0) they part by 2αk, with a linear coefficient α of 0.05 eV Å along [0 1 0], under 0.05 along [1 0 0], and next to nothing at right angles to both. The spins turn the opposite way to k as k goes round the point, in Dresselhaus's pattern. Their component along any one axis makes up at most 82% of their squared length, with each direction of k weighted by its splitting squared. Rashba's pattern makes up 11% of the spins' squared length, with the same weights.", "Spins at the conduction edge: the band's two branches lie 58 meV apart. The edge lies 0.118 Å⁻¹ from the zone-boundary point k = (0, 0.5, 0.5), where time reversal makes them meet, and 115 meV lower than the band there. That is more than the splitting, so the edge has been moved by something else, and no linear coefficient describes it."]}, "run_times": {"this_property": ["r²SCAN+SOC single point with band energies (16 atoms, 24 k-points, with a search for the band edges over many further k-points): 2.3 min on 16 vCPUs (AMD EPYC)."]}}